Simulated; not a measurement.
{"formula": "Ba8Pd4Pt", "space_group": "R-3m", "property": "magnetic ground state among collinear orders", "method": {"name": "r²SCAN", "program": "dft", "known_error": "On metals with no moment on V to Ni or in an f shell in our tests, it told rightly whether a magnet has a net moment or is an antiferromagnet in 4 of 7, gave moments to 7 of 18 that have no magnetic order, and made weak magnets' moments several times too large. Its competing phases and elements may have used any of our builds. Put on one zero, their energies agreed within 0.13 meV per atom in nine of ten, but about one magnetic run in fifty ended in another state."}, "notes": ["The values with spin–orbit coupling rest on a further run, with no atom moved and the spins started along c. All the others leave it out.", "This is the lowest state found from two collinear starts."], "caution": "Some of these results are doubtful; see the notes after them.", "structure": {"cell": {"a": 9.169, "c": 22.208}, "sites": [["Ba", "6c", 0, 0, 0.2562], ["Ba", "18h", 0.1615, 0.8385, 0.5862], ["Pd", "3a", 0, 0, 0], ["Pd", "9e", 0.5, 0, 0], ["Pt", "3b", 0, 0, 0.5]], "relaxed_in": "r²SCAN", "starting_structure": "a calculated one from the Alexandria database"}, "values": {"magnetic_order": "ferromagnetic", "kind_of_order_is_decided_in_this_method": false, "net_moment_μB_per_formula_unit": 0.53, "magnetisation_T": 0.012, "spin_polarisation_at_fermi_level_percent": -32, "with_spin_orbit": {"net_spin_moment_μB_per_formula_unit": 0.61}, "without_it_on_the_same_k_points": {"net_spin_moment_μB_per_formula_unit": 0.62}}, "ground_state": {"method": "r²SCAN", "program": "dft", "energy_above_hull_meV_per_atom": 30}, "notes_on_the_results": {"notes": ["The polarisation is averaged over about 0.1 eV, and is negative since it favours the minority spin.", "The magnetic order is undecided, since no order with opposed spins was tried. The values are for parallel spins. The moment lies between the atoms. DFT often gives a metal weak moments that the real one lacks, so this one's may not be real."]}}